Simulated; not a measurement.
{"formula": "Au5In4", "space_group": "C2/m", "property": "Mössbauer parameters", "of": {"nucleus": "197Au"}, "method": {"name": "r²SCAN", "program": "dft", "known_error": "Those of linear gold(I) were 11 to 38% too small, and those of square-planar gold(III) up to 1.9 mm/s off, most of all where the measured one is near zero."}, "notes": ["Spin–orbit coupling is left out, which can move the gradients at and beside Au and In. In our tests it moved some heavy elements' by next to nothing, and Bi's in Bi₂Se₃ by over half.", "The line was fitted to shifts from −1.47 to +2.45 mm/s, so one outside that range may be further off."], "caution": "The crystal's structure or ground state is in some doubt; see the notes after the results.", "values": {"sites": {"Au1": {"isomer_shift_mm_per_s": null, "quadrupole_splitting_mm_per_s": -2.44, "Vzz_1e21_V_per_m2": -23.0, "asymmetry": 0.13, "Vzz_axis": "along b (towards a neighbouring Au)"}, "Au2": {"isomer_shift_mm_per_s": null, "quadrupole_splitting_mm_per_s": -2.22, "Vzz_1e21_V_per_m2": -20.8, "asymmetry": 0.23, "Vzz_axis": "along b (towards a neighbouring Au)"}, "Au3": {"isomer_shift_mm_per_s": null, "quadrupole_splitting_mm_per_s": -1.53, "Vzz_1e21_V_per_m2": -14.3, "asymmetry": 0.27, "Vzz_axis": "along b (towards a neighbouring In)"}}}, "structure": {"cell": {"a": 12.14, "b": 8.463, "c": 3.761, "beta": 107.12}, "sites": [["Au", "2a", 0, 0, 0], ["Au", "4g", 0, 0.3396, 0], ["Au", "4i", 0.3174, 0, 0.3167], ["In", "8j", 0.1524, 0.1754, 0.6512]], "relaxed_in": "r²SCAN", "starting_structure": "a calculated one from the Alexandria database"}, "ground_state": {"method": "r²SCAN", "program": "dft", "energy_above_hull_meV_per_atom": 115, "magnetic_order": "none"}, "notes_on_the_results": {"notes": ["The parameters are for atoms at rest. Velocities are for the γ ray of 77.3 keV. The splitting has the sign of eQVzz, for the ground level's tabulated quadrupole moment Q of +547 mb (Stone, IAEA, INDC(NDS)-0833, 2021). A site's number counts its element's sites in the structure's order.", "At Au1 the isomer shift comes out as +2.82 mm/s.", "At Au2 the isomer shift comes out as +1.85 mm/s.", "At Au3 the isomer shift comes out as +2.13 mm/s.", "By Löwdin's projections in the DFT code, Au1's d orbitals hold 9.66 electrons, and dxy + dx²−y² − (dxz + dyz)/2 − dz² is +0.01, with z along the axis of Vzz; Au2's d orbitals hold 9.71 electrons, and dxy + dx²−y² − (dxz + dyz)/2 − dz² is +0.03, with z along the axis of Vzz; Au3's d orbitals hold 9.69 electrons, and dxy + dx²−y² − (dxz + dyz)/2 − dz² is +0.07, with z along the axis of Vzz. These counts move charge from anions to cations, so they compare only between sites with like neighbours, and to about 0.03 electron. A positive imbalance makes Vzz more positive, but uneven p orbitals, which aren't counted, often outweigh it.", "The isomer shift is against a source in Pt, from the density at the nucleus by a straight line that is fitted to the measured shifts of 12 sites. It misses those by nearly a fifth of their range, so the shift isn't given as a value.", "The remaining notes are on the crystal's structure and ground state.", "Started from a learned potential's guess instead, DFT relaxes the crystal into another form, with space group Cmmm and 21.36 Å³ per atom, which is 12 meV per atom lower, and which the energy above the hull doesn't count."]}, "run_times": {"this_property": ["r²SCAN single point with electric field gradients (9 atoms, 2,304 k-points): 29 s on 16 vCPUs (Intel Xeon).", "r²SCAN single point with electric field gradients on a coarser k-mesh as a check (9 atoms, 1,080 k-points): 82 s on 4 vCPUs (Intel Xeon).", "r²SCAN single point (9 atoms, 528 k-points): 15 s on 16 vCPUs (AMD EPYC).", "Together these used 17 vCPU-minutes."]}}